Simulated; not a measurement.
{"material": "amorphous B₃₉H₃₅N₂₆ at 2.630 g/cm³", "nominal_atomic_percent": {"B": 39.0, "H": 35.0, "N": 26.0}, "how_its_cells_were_made": "Learned potentials (NEPs) cooled 6 melts of about 133 atoms (starting temperature 3800 to 4000 K) at 8.7 to 130 K/ps, at the stated density. Of several coolings of each, the amorphous one of lowest energy was annealed by the learned potential PET-MAD. The amorphous ones were 6 from NEP89. VASP, in r²SCAN+rVV10 without spin, then relaxed each glass's atoms at 0 K. Springs hindered gas molecules from forming while it was hot. The density is an input. So fast a quench leaves far more dangling bonds than a real film has, and the composition may really crystallise or unmix.", "cell": "Number 4 of 6. One cell's values scatter about the glass's.", "atoms_in_the_cell": {"B": 52, "H": 47, "N": 35}, "structure": {"method": "A learned potential's quench, last relaxed in r²SCAN+rVV10 by our DFT code.", "cubic_cell_side_angstrom": 8.855, "positions_angstrom": {"B": [[2.67, 1.76, 0.91], [0.55, 1.72, 2.32], [4.74, 8.4, 0.83], [7.59, 8.32, 5.28], [5.99, 2.03, 7.13], [3.89, 3.09, 2.67], [0.47, 6.29, 2.08], [1.77, 4.88, 6.59], [2.39, 3.14, 4.76], [4.31, 5.61, 2.58], [4.45, 8.32, 3.54], [7.24, 0.48, 0.13], [4.09, 6.19, 0.87], [0.59, 5.15, 4.36], [3.67, 6.75, 3.59], [6.5, 7.99, 2.88], [5.89, 1.74, 2.67], [7.89, 2.36, 1.88], [0.27, 0.23, 7.35], [1.68, 4.13, 1.46], [8.18, 4.59, 0.79], [4.62, 1.75, 4.81], [7.65, 4.62, 3.25], [2.68, 7.85, 2.73], [3.69, 3.42, 6.81], [3.17, 7.67, 1.11], [4.95, 5.71, 7.06], [3.76, 0.08, 2.05], [5.38, 0.25, 2.29], [8.38, 6.96, 8.65], [4.56, 0.48, 8.37], [6.76, 4.79, 5.69], [3.68, 8.66, 5.97], [8.58, 3.45, 4.74], [6.05, 4.02, 1.45], [0.7, 7.21, 5.67], [2.86, 6.3, 2.09], [5.54, 6.58, 3.16], [7.31, 6.15, 7.68], [5.83, 8.1, 7.18], [5.65, 6.9, 0.46], [6.41, 8.33, 1.21], [6.86, 6.75, 1.65], [0.89, 7.84, 2.14], [0.86, 8.72, 0.78], [2.39, 1.56, 7.42], [0.43, 2.19, 0.01], [1.28, 8.61, 3.48], [3.42, 5.42, 8.41], [1.55, 6.95, 8.05], [5.57, 5.63, 1.57], [1.25, 3.79, 3.8]], "H": [[1.09, 3.95, 6.95], [3.53, 4.5, 4.05], [3.31, 6.3, 4.6], [4.95, 2.33, 1.02], [2.0, 0.89, 5.54], [2.34, 7.9, 5.01], [5.48, 8.68, 5.18], [2.7, 2.95, 7.32], [1.75, 2.48, 5.48], [3.48, 3.63, 0.76], [8.32, 7.21, 5.52], [8.77, 3.19, 5.87], [6.97, 2.41, 6.51], [6.06, 6.98, 5.49], [8.09, 6.63, 3.77], [6.41, 2.94, 4.34], [0.96, 3.47, 2.66], [4.02, 6.33, 6.73], [2.85, 1.53, 3.7], [3.23, 1.16, 2.0], [3.3, 7.54, 5.74], [7.6, 1.27, 6.34], [0.58, 6.36, 8.56], [0.16, 8.15, 3.03], [7.13, 1.56, 2.45], [5.94, 2.8, 8.02], [6.61, 1.32, 4.49], [8.47, 2.47, 4.11], [8.27, 4.37, 7.06], [4.97, 5.58, 4.99], [1.95, 8.35, 6.67], [1.04, 4.23, 8.44], [7.2, 2.56, 8.76], [6.11, 6.04, 4.01], [0.07, 1.04, 5.51], [7.99, 0.45, 3.5], [0.95, 1.63, 4.34], [6.12, 3.8, 0.31], [8.81, 5.49, 6.15], [7.52, 4.41, 8.73], [1.69, 5.0, 3.73], [3.86, 7.53, 7.58], [5.02, 4.03, 8.42], [2.55, 8.71, 8.4], [5.11, 4.21, 3.82], [5.29, 3.3, 5.86], [3.43, 5.01, 5.46]], "N": [[8.56, 5.81, 3.4], [4.35, 8.35, 7.26], [1.23, 1.39, 1.06], [2.12, 7.99, 0.12], [6.14, 0.65, 7.83], [4.54, 0.23, 4.81], [7.46, 8.53, 3.86], [3.39, 1.44, 8.56], [0.93, 1.62, 7.6], [5.19, 2.79, 1.9], [7.81, 1.93, 0.42], [4.77, 2.48, 6.19], [1.16, 1.19, 3.47], [4.22, 4.36, 3.34], [4.3, 4.41, 7.81], [2.7, 0.81, 6.25], [8.26, 0.52, 6.08], [5.94, 6.61, 7.87], [3.47, 2.31, 3.95], [7.53, 3.86, 2.01], [5.96, 2.01, 4.13], [5.46, 5.23, 5.78], [6.39, 7.85, 5.88], [7.52, 5.01, 6.85], [8.51, 8.52, 8.63], [2.89, 3.22, 1.49], [1.1, 7.82, 6.94], [7.22, 4.17, 4.52], [8.16, 6.14, 1.12], [2.91, 4.21, 5.78], [1.71, 5.49, 1.78], [1.38, 7.94, 4.69], [0.86, 5.7, 5.68], [0.65, 3.78, 0.43], [2.24, 5.71, 7.74]]}}, "density": {"method": "It's an input.", "g_per_cm3": 2.63}, "pressure": {"method": "The static pressure at that density, in r²SCAN+rVV10 by our DFT code.", "known_error": "It was within 1.5 GPa of VASP's in 19 films. It depends on the quench, and isn't a prediction of a deposited film's stress.", "caution": "Some of these results are doubtful; see the notes after them.", "gpa": 33.7, "notes_on_the_results": {"caution": ["At this density the quenched network is strongly compressed, so the values below aren't those of a film that is free of stress."]}}, "thermal_conductivity": {"method": "Calculated by the harmonic theory of Allen and Feldman, in r²SCAN+rVV10 without spin, by our plane-wave PAW DFT code. That relaxed the cell's atoms again at its volume, to 0.003 eV/Å, and found its force constants by perturbation theory, at 500 eV and the k-point (¼, ¼, ¼). They were interpolated to 4×4×4 wavevectors, with the long-ranged forces of the Born charges. A mode's diffusivity sums its couplings to the others by the heat flux, and we gave that sum's delta function a Gaussian's standard deviation of 2.4 meV, which is four spacings of the lower half of the modes. The modes have Bose–Einstein statistics, and the structure is frozen at every temperature. Anharmonicity, the long free paths of sound waves, any electrons' heat and a film's interfaces are left out.", "known_error": "It failed its check, and can read far too low. For 17 films of silicon nitride, silicon and carbon at room temperature, it gave a median 0.7 of the measured value, and 0.4 to 1.0 for eight in ten. It told them apart no better than one constant does. Hydrogenated silicon came out at a third of the measured value, and a bulk diamond-like carbon at under a tenth. Three carbon films read 0.8 to 1.5 at room temperature, and 0.4 to 0.9 at 100 K.", "cautions": ["Some of these results are doubtful; see the notes after them."], "at_300_k_w_per_m_k": 1.62, "along_x_y_and_z_at_300_k_w_per_m_k": [1.65, 1.53, 1.66], "by_temperature_w_per_m_k": {"100 K": 0.42, "150 K": 0.768, "200 K": 1.1, "250 K": 1.38, "300 K": 1.62, "400 K": 1.97, "500 K": 2.21, "600 K": 2.37}, "notes_on_the_results": {"cautions": ["In this cell, halving or doubling the Gaussian changes the value at 100 K by 25%."]}}, "dielectric_response": {"method": "Perturbation theory in r²SCAN+rVV10 by our DFT code, on a shifted 2×2×2 mesh, with the ions' part from the harmonic modes at Γ. One soft mode can dominate that part in a cell.", "known_error": "These weren't checked against measurements, and defect levels in a quenched cell's gap can inflate them. In 16 cells the electronic constant was a median 7% above that of a method in VASP, and the static one 11%.", "electronic_dielectric_constant": 5.25, "static_dielectric_constant": 8.19, "mean_born_charges_e": {"B": 1.16, "H": 0.16, "N": -1.93}}, "run_times": ["r²SCAN+rVV10 relaxation, perturbation theory with a field and Allen–Feldman sums in our DFT code (134 atoms): 551 s on 16 vCPUs (AMD EPYC)."]}